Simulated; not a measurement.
{"formula": "TaV6Ru5", "space_group": "Immm", "property": "electric field gradients and quadrupole couplings", "method": {"name": "r²SCAN", "program": "dft", "known_error": "In our tests on 74 crystals, none a known magnet or with a U, 83 quadrupole couplings lay typically 10% from the measured ones, but small ones can be far off, and in four salts with nearly degenerate d orbitals Fe's Mössbauer splittings were mostly 1.6 to 3 times too large."}, "notes": ["The gradients are for atoms at rest. Vzz is the tensor's principal value of largest size. A coupling is the size of eQVzz/h, for the isotope's tabulated quadrupole moment Q (Stone, IAEA, INDC(NDS)-0833, 2021). A site's number counts its element's sites in the structure's order.", "Spin–orbit coupling is left out, which can move the gradients at and beside Ta. In our tests it moved some heavy elements' by next to nothing, and Bi's in Bi₂Se₃ by over half.", "The gradients are those of the magnetic state, whose order, uneven filling of the orbitals or slight distortion can give a site a gradient or an asymmetry that the structure's symmetry forbids. Where it makes a site's atoms differ, the largest is given. An NQR line leaves out the hyperfine field of that order, which would split it."], "caution": "Some of these results are doubtful; see the notes after them.", "structure": {"cell": {"a": 4.25, "b": 6.029, "c": 12.805}, "sites": [["Ta", "2a", 0, 0, 0], ["V", "4h", 0, 0.2481, 0.5], ["V", "8l", 0, 0.2499, 0.167], ["Ru", "2d", 0.5, 0, 0.5], ["Ru", "4i", 0, 0, 0.3347], ["Ru", "4j", 0.5, 0, 0.1705]], "relaxed_in": "r²SCAN", "starting_structure": "a calculated one from the Alexandria database"}, "values": {"sites": {"Ta": {"Vzz_1e21_V_per_m2": 3.34, "asymmetry": 0.44, "isotope": "181Ta", "quadrupole_coupling_size_MHz": 256, "highest_NQR_line_MHz": 53.7}, "V1": {"Vzz_1e21_V_per_m2": -0.85, "asymmetry": 0.89, "Vzz_axis": "along a", "isotope": "51V", "quadrupole_coupling_size_MHz": 1.06, "highest_NQR_line_MHz": 0.209}, "V2": {"Vzz_1e21_V_per_m2": -0.74, "asymmetry": 0.11, "Vzz_axis": "along its bonds to Ru and Ta", "isotope": "51V", "quadrupole_coupling_size_MHz": 0.935, "highest_NQR_line_MHz": 0.2}, "Ru1": {"Vzz_1e21_V_per_m2": -7.21, "asymmetry": 0.23, "isotope": "101Ru", "quadrupole_coupling_size_MHz": 80.2, "highest_NQR_line_MHz": 23.8}, "Ru2": {"Vzz_1e21_V_per_m2": 1.12, "asymmetry": 0.35, "isotope": "101Ru", "quadrupole_coupling_size_MHz": 12.5, "highest_NQR_line_MHz": 3.66}, "Ru3": {"Vzz_1e21_V_per_m2": 3.85, "asymmetry": 0.09, "isotope": "101Ru", "quadrupole_coupling_size_MHz": 42.8, "highest_NQR_line_MHz": 12.8}}}, "ground_state": {"method": "r²SCAN", "program": "dft", "energy_above_hull_meV_per_atom": 81, "magnetic_order": "ferromagnetic"}, "notes_on_the_results": {"notes": ["At V2, a coarser mesh of k-points changes the gradient by 7%.", "By Löwdin's projections, V1's d orbitals hold 3.85 electrons, and dxy + dx²−y² − (dxz + dyz)/2 − dz² is −0.14, with z along the axis of Vzz; V2's d orbitals hold 3.83 electrons, and dxy + dx²−y² − (dxz + dyz)/2 − dz² is −0.15, with z along the axis of Vzz. These counts move charge from anions to cations, so they compare only between sites with like neighbours, and to about 0.03 electron. A positive imbalance makes Vzz more positive, but uneven p orbitals, which aren't counted, often outweigh it.", "At Ta, Ru1, Ru2 and Ru3, a coarser mesh of k-points may change the gradient by up to a quarter, or by 0.04 × 10²¹ V/m² where it is small.", "Where the asymmetry is near 1, Vzz's sign and axis say little.", "The remaining notes are on the crystal's structure and ground state.", "DFT often gives a metal weak moments that the real one lacks, so this one's may not be real."]}, "run_times": {"this_property": ["r²SCAN single point with electric field gradients, 2 runs (12 atoms, spin-polarised): 24 s (540 k-points) and 82 s (1,125 k-points) on 16 vCPUs.", "r²SCAN single point (12 atoms, 540 k-points, spin-polarised): 50 s on 16 vCPUs (Intel Xeon).", "Together these used 42 vCPU-minutes."]}}